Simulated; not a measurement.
{"material": "amorphous Zr₀.₉Hf₀.₁O₁.₇₁N₀.₁₉ on AlGaAs₂", "family": "amorphous insulators on silicon, germanium and other cubic channels", "design": {"channel": "AlGaAs2", "host": "Zr", "guest": "Hf", "share": 0.1, "nitrogen": 0.1}, "what": "one periodic stack of amorphous Zr₀.₉Hf₀.₁O₁.₇₁N₀.₁₉ and AlGaAs₂(001), with two interfaces", "formula": "Al24Ga24Hf4Zr40As40N10O85", "method": "A stack is periodic, with two abrupt interfaces on AlGaAs₂(001), and has no native oxide, interlayer, hydrogen or fixed charge. Both of the channel's faces end in Al and Ga. The insulator has just enough extra anions to take the electrons of the faces' cut bonds. The channel is an unstrained, ordered cell of eight atoms, and not a random alloy. The insulator was melted and quenched between the faces by the learned potential PET-MAD, with every mass set to 25 u, under restraints that keep the channel whole, its back bonds free of anions, the anions apart and the film unpolarised. Then r²SCAN relaxed it for up to about eight steps at one k-point, with the channel's inner planes held, and lined up the two sides by the potentials at their atoms. The insulator's edges are medians over 6 cells of the glass alone, which PET-MAD quenched and r²SCAN relaxed. They are from PBE0 with 1/ε∞ of exact exchange, in one snapshot of PET-MAD's zero-point and 300 K vibrations. The channel's edges are HSE06's at r²SCAN's lattice, with the valence edge raised as spin–orbit coupling raises r²SCAN's. The code is our DFT code, but for the channel's lattice and spin–orbit shift and the glass's ε∞, which are VASP's.", "check_against_measurements": {"summary": "This method failed its check, against internal photoemission from one group on 12 channels and photoemission from seven groups on silicon. Between channels, a change in the insulator's conduction edge over the channel's valence edge was 0.68 eV off (root mean square), where 0.5 was allowed and predicting no change gives 0.70. A change of insulator was 0.69 eV off for electrons, against 0.64, and 0.87 for holes, against 0.92. Without silica, both were about twice as far off as predicting no change. Against internal photoemission, the conduction edges of insulators other than silica lay 0.5 eV too low on silicon, on average, and 0.5 eV too high on germanium. Barriers for holes were 0.7 eV too high on average, and Al₂O₃'s and HfO₂'s on silicon 0.9 to 2.3 eV too high. Nine of the alloy channels weren't compared, SiGe among them. The channel's gap, which the barrier for electrons subtracts, is unchecked, as are the density, the permittivity and the bonds.", "properties": {}}, "caveats": ["The potential feels no long-range field, and it sets where the ions near the interface end up, and so the interface's dipole. Melting eight pairs again in r²SCAN moved their mean barriers by up to 0.7 eV, and the standard errors leave that out.", "A stack has a gap if r²SCAN gives it over 0.3 eV at its one k-point. The others are averaged in, and the mean is unsound if they are the majority.", "By our own rule, a cell is partly crystallised if its cations' strongest Bragg peak is over half a perfect crystal's. Glassy ones have 0.15 to 0.4 of it, and some lie between.", "The hybrid's gaps of these glasses can miss those of real films by about 2 eV either way. Silica's is 9.9 eV against a measured 8.9 (Afanas'ev and Stesmans, 2000)."], "this_stack": {"electron_barrier_ev": 0.684, "hole_barrier_ev": 2.302, "r2scan_gap_at_one_k_point_ev": 2.139}, "mean_of_all_stacks": {"electron_barrier_ev": 0.636, "hole_barrier_ev": 2.348, "percent_with_a_gap": 100.0}, "partly_crystallised": false, "strongest_bragg_peak_of_the_cations": 0.206, "mean_atom_of_the_channel_faces": {"bonds_to_insulator_anions": 2.062, "bonds_to_insulator_cations": 0.0, "bonds_along_the_face": 0.0, "share_with_under_four_bonds": 0.0}, "largest_force_left_ev_angstrom": 0.082, "quench_ps": 13.8, "structure_from_learned_potential": {"lattice_angstrom": [[11.347, 0.0, 0.0], [0.0, 11.347, 0.0], [0.0, 0.0, 30.085]], "sites_fractional": [["Al", 0.9976, 0.0106, 0.4808], ["Ga", 0.2105, 0.2136, 0.474], ["Al", 0.97, 0.4878, 0.4811], ["Ga", 0.2608, 0.7678, 0.4618], ["Al", 0.4792, 0.9768, 0.4741], ["Ga", 0.7612, 0.2657, 0.4651], ["Al", 0.5245, 0.5313, 0.4757], ["Ga", 0.7194, 0.7558, 0.4685], ["As", 0.1169, 0.3782, 0.4306], ["As", 0.3676, 0.1202, 0.4272], ["As", 0.117, 0.8858, 0.4224], ["As", 0.3784, 0.6194, 0.4242], ["As", 0.6176, 0.3819, 0.4262], ["As", 0.875, 0.1187, 0.4238], ["As", 0.6109, 0.881, 0.4202], ["As", 0.8725, 0.6306, 0.4289], ["Al", 0.0007, 0.2512, 0.3789], ["Ga", 0.25, 0.9993, 0.3763], ["Al", 0.9998, 0.7498, 0.3783], ["Ga", 0.2459, 0.4934, 0.3794], ["Al", 0.4941, 0.2469, 0.3794], ["Ga", 0.7488, 0.0002, 0.3764], ["Al", 0.4954, 0.7465, 0.3754], ["Ga", 0.751, 0.503, 0.3784], ["As", 0.1246, 0.125, 0.33], ["As", 0.3754, 0.375, 0.33], ["As", 0.1246, 0.625, 0.33], ["As", 0.3754, 0.875, 0.33], ["As", 0.6246, 0.125, 0.33], ["As", 0.8754, 0.375, 0.33], ["As", 0.6246, 0.625, 0.33], ["As", 0.8754, 0.875, 0.33], ["Al", 0.0, 0.0, 0.2829], ["Ga", 0.25, 0.25, 0.2829], ["Al", 0.0, 0.5, 0.2829], ["Ga", 0.25, 0.75, 0.2829], ["Al", 0.5, 0.0, 0.2829], ["Ga", 0.75, 0.25, 0.2829], ["Al", 0.5, 0.5, 0.2829], ["Ga", 0.75, 0.75, 0.2829], ["As", 0.1246, 0.375, 0.2357], ["As", 0.3754, 0.125, 0.2357], ["As", 0.1246, 0.875, 0.2357], ["As", 0.3754, 0.625, 0.2357], ["As", 0.6246, 0.375, 0.2357], ["As", 0.8754, 0.125, 0.2357], ["As", 0.6246, 0.875, 0.2357], ["As", 0.8754, 0.625, 0.2357], ["Al", 0.0, 0.25, 0.1886], ["Ga", 0.25, 0.0, 0.1886], ["Al", 0.0, 0.75, 0.1886], ["Ga", 0.25, 0.5, 0.1886], ["Al", 0.5, 0.25, 0.1886], ["Ga", 0.75, 0.0, 0.1886], ["Al", 0.5, 0.75, 0.1886], ["Ga", 0.75, 0.5, 0.1886], ["As", 0.1246, 0.125, 0.1414], ["As", 0.3754, 0.375, 0.1414], ["As", 0.1246, 0.625, 0.1414], ["As", 0.3754, 0.875, 0.1414], ["As", 0.6246, 0.125, 0.1414], ["As", 0.8754, 0.375, 0.1414], ["As", 0.6246, 0.625, 0.1414], ["As", 0.8754, 0.875, 0.1414], ["Al", 0.0019, 0.0023, 0.0936], ["Ga", 0.2533, 0.2473, 0.0925], ["Al", 0.0038, 0.5011, 0.0925], ["Ga", 0.2497, 0.7471, 0.0943], ["Al", 0.5037, 0.0016, 0.0936], ["Ga", 0.7526, 0.2468, 0.0923], ["Al", 0.5079, 0.494, 0.0922], ["Ga", 0.7516, 0.7477, 0.0938], ["As", 0.1265, 0.3706, 0.0448], ["As", 0.3888, 0.13, 0.044], ["As", 0.1237, 0.8726, 0.0469], ["As", 0.3834, 0.6276, 0.0476], ["As", 0.6258, 0.3612, 0.0413], ["As", 0.8931, 0.1368, 0.0446], ["As", 0.6322, 0.8781, 0.0467], ["As", 0.885, 0.6354, 0.0441], ["Al", 0.9902, 0.2797, 0.9889], ["Ga", 0.2601, 0.9952, 0.0056], ["Al", 0.985, 0.7847, 0.993], ["Ga", 0.272, 0.4835, 0.0041], ["Al", 0.4887, 0.2518, 0.9833], ["Ga", 0.7718, 0.0008, 0.0037], ["Al", 0.4775, 0.7826, 0.0029], ["Ga", 0.7773, 0.4801, 0.0062], ["O", 0.9073, 0.0445, 0.5331], ["Zr", 0.4091, 0.8635, 0.9134], ["O", 0.722, 0.485, 0.7364], ["O", 0.2966, 0.9975, 0.8822], ["O", 0.1078, 0.7857, 0.6841], ["O", 0.2645, 0.5149, 0.8575], ["Zr", 0.3004, 0.0037, 0.7561], ["O", 0.6907, 0.9511, 0.7854], ["Zr", 0.6663, 0.4814, 0.6701], ["O", 0.078, 0.1382, 0.4989], ["O", 0.5047, 0.5346, 0.7066], ["Zr", 0.273, 0.8399, 0.6567], ["O", 0.9301, 0.0749, 0.6752], ["Zr", 0.7252, 0.0116, 0.5513], ["O", 0.3288, 0.1268, 0.6987], ["O", 0.5883, 0.179, 0.8394], ["O", 0.0503, 0.2261, 0.8433], ["Zr", 0.351, 0.3721, 0.5566], ["Zr", 0.5399, 0.965, 0.656], ["Zr", 0.0781, 0.9868, 0.5734], ["O", 0.0948, 0.282, 0.6729], ["Zr", 0.1696, 0.5936, 0.566], ["Zr", 0.9193, 0.2243, 0.5442], ["O", 0.8514, 0.8281, 0.6929], ["O", 0.1451, 0.9792, 0.6422], ["O", 0.6078, 0.8124, 0.685], ["O", 0.3781, 0.8665, 0.4881], ["O", 0.2503, 0.9935, 0.5557], ["O", 0.525, 0.7439, 0.9493], ["O", 0.8378, 0.5953, 0.6566], ["O", 0.9619, 0.6897, 0.7479], ["Zr", 0.0148, 0.625, 0.6858], ["O", 0.1934, 0.0623, 0.9576], ["N", 0.3965, 0.933, 0.6156], ["O", 0.5018, 0.2631, 0.5538], ["O", 0.1827, 0.5415, 0.6908], ["O", 0.3903, 0.8957, 0.7089], ["O", 0.9814, 0.4612, 0.7118], ["O", 0.0605, 0.739, 0.8471], ["Zr", 0.9132, 0.2271, 0.6445], ["Zr", 0.182, 0.8805, 0.8426], ["Zr", 0.8067, 0.82, 0.7616], ["Zr", 0.1482, 0.3889, 0.7281], ["O", 0.537, 0.0175, 0.5275], ["O", 0.6881, 0.0897, 0.9643], ["O", 0.6518, 0.7101, 0.7596], ["O", 0.7268, 0.5244, 0.9495], ["Hf", 0.4766, 0.2239, 0.6839], ["N", 0.5423, 0.2892, 0.7437], ["O", 0.1301, 0.0564, 0.7274], ["Zr", 0.8991, 0.8739, 0.9041], ["Zr", 0.6257, 0.1492, 0.772], ["O", 0.4938, 0.7288, 0.565], ["N", 0.773, 0.8623, 0.514], ["Zr", 0.1622, 0.3664, 0.8358], ["O", 0.0432, 0.8841, 0.5149], ["N", 0.2308, 0.5279, 0.946], ["O", 0.4429, 0.8005, 0.7909], ["O", 0.8945, 0.3953, 0.9732], ["Zr", 0.6399, 0.6428, 0.9104], ["O", 0.3105, 0.5065, 0.6033], ["O", 0.5674, 0.0774, 0.7106], ["O", 0.8867, 0.3613, 0.4965], ["Zr", 0.9867, 0.6092, 0.8081], ["O", 0.0246, 0.2699, 0.7571], ["O", 0.6838, 0.9152, 0.61], ["Zr", 0.1949, 0.153, 0.654], ["Zr", 0.7404, 0.7659, 0.6427], ["O", 0.2304, 0.7083, 0.5192], ["O", 0.9824, 0.5825, 0.5309], ["O", 0.0508, 0.1526, 0.596], ["O", 0.8878, 0.8998, 0.9721], ["Zr", 0.4781, 0.7255, 0.731], ["O", 0.2381, 0.7473, 0.6005], ["O", 0.2728, 0.3406, 0.7823], ["Zr", 0.3536, 0.423, 0.913], ["N", 0.7093, 0.4482, 0.5914], ["O", 0.19, 0.0652, 0.8098], ["O", 0.7796, 0.6771, 0.5752], ["O", 0.8002, 0.0043, 0.8832], ["O", 0.9509, 0.8583, 0.5952], ["O", 0.9425, 0.9536, 0.7654], ["O", 0.4796, 0.4902, 0.5301], ["Zr", 0.423, 0.1312, 0.8669], ["O", 0.9511, 0.3572, 0.5912], ["O", 0.2054, 0.4502, 0.5312], ["O", 0.7937, 0.3325, 0.6771], ["Zr", 0.409, 0.1047, 0.5732], ["Zr", 0.8544, 0.3605, 0.7453], ["Hf", 0.3483, 0.524, 0.6668], ["Zr", 0.8797, 0.5192, 0.5933], ["O", 0.3909, 0.3725, 0.9778], ["O", 0.7765, 0.754, 0.9053], ["O", 0.1071, 0.4914, 0.7862], ["N", 0.5413, 0.1306, 0.6239], ["O", 0.2193, 0.8603, 0.7785], ["O", 0.8244, 0.7101, 0.8138], ["N", 0.5277, 0.9794, 0.885], ["Zr", 0.1397, 0.1308, 0.902], ["Zr", 0.0308, 0.1139, 0.7881], ["O", 0.0367, 0.7399, 0.9401], ["O", 0.3136, 0.231, 0.6128], ["O", 0.3323, 0.3689, 0.7006], ["O", 0.7932, 0.2038, 0.7688], ["O", 0.7317, 0.1962, 0.5204], ["Zr", 0.6849, 0.1298, 0.9014], ["Zr", 0.3538, 0.826, 0.5563], ["O", 0.3013, 0.2255, 0.5245], ["O", 0.7806, 0.2807, 0.8954], ["O", 0.6153, 0.6294, 0.6346], ["O", 0.556, 0.7372, 0.8574], ["Zr", 0.1468, 0.63, 0.9023], ["Hf", 0.5585, 0.8987, 0.8242], ["Zr", 0.7047, 0.5666, 0.7993], ["O", 0.5045, 0.2125, 0.9256], ["O", 0.4777, 0.5394, 0.8932], ["Zr", 0.4043, 0.6374, 0.8358], ["O", 0.8648, 0.4704, 0.8001], ["O", 0.7312, 0.5305, 0.8666], ["O", 0.0422, 0.5946, 0.616], ["Zr", 0.01, 0.9371, 0.6995], ["O", 0.0168, 0.504, 0.8753], ["O", 0.3645, 0.6013, 0.7691], ["Zr", 0.9128, 0.777, 0.5395], ["Zr", 0.4339, 0.423, 0.7618], ["O", 0.6373, 0.627, 0.4958], ["O", 0.3664, 0.6947, 0.6765], ["O", 0.0348, 0.2327, 0.9371], ["Zr", 0.643, 0.2731, 0.5925], ["O", 0.5374, 0.5057, 0.808], ["Hf", 0.6092, 0.5986, 0.5652], ["O", 0.4427, 0.0409, 0.7993], ["N", 0.28, 0.2663, 0.8795], ["N", 0.7993, 0.1672, 0.5967], ["Zr", 0.8463, 0.4327, 0.9053], ["N", 0.2927, 0.7539, 0.8767], ["O", 0.371, 0.8845, 0.9799], ["O", 0.0488, 0.9738, 0.876], ["O", 0.5405, 0.3651, 0.6459]]}, "structure_after_r2scan": {"lattice_angstrom": [[11.347, 0.0, 0.0], [0.0, 11.347, 0.0], [0.0, 0.0, 30.085]], "sites_fractional": [["Al", 0.9948, 0.01, 0.4816], ["Ga", 0.2062, 0.2137, 0.4754], ["Al", 0.9668, 0.4867, 0.4809], ["Ga", 0.2578, 0.7666, 0.4625], ["Al", 0.4758, 0.9749, 0.4745], ["Ga", 0.7578, 0.2655, 0.4659], ["Al", 0.5218, 0.5297, 0.4757], ["Ga", 0.7166, 0.7537, 0.4693], ["As", 0.1157, 0.378, 0.4312], ["As", 0.3646, 0.1209, 0.4284], ["As", 0.1158, 0.8863, 0.4233], ["As", 0.376, 0.6195, 0.4248], ["As", 0.616, 0.3814, 0.4264], ["As", 0.8721, 0.1186, 0.4246], ["As", 0.6096, 0.8803, 0.421], ["As", 0.8703, 0.6306, 0.4293], ["Al", 0.9997, 0.2501, 0.3792], ["Ga", 0.2495, 0.9989, 0.3765], ["Al", 0.9992, 0.7498, 0.3785], ["Ga", 0.2452, 0.4932, 0.3793], ["Al", 0.4931, 0.246, 0.3795], ["Ga", 0.7478, 0.9993, 0.3765], ["Al", 0.4943, 0.7457, 0.3758], ["Ga", 0.7498, 0.502, 0.3784], ["As", 0.1246, 0.125, 0.33], ["As", 0.3754, 0.375, 0.33], ["As", 0.1246, 0.625, 0.33], ["As", 0.3754, 0.875, 0.33], ["As", 0.6246, 0.125, 0.33], ["As", 0.8754, 0.375, 0.33], ["As", 0.6246, 0.625, 0.33], ["As", 0.8754, 0.875, 0.33], ["Al", 0.0, 0.0, 0.2829], ["Ga", 0.25, 0.25, 0.2829], ["Al", 0.0, 0.5, 0.2829], ["Ga", 0.25, 0.75, 0.2829], ["Al", 0.5, 0.0, 0.2829], ["Ga", 0.75, 0.25, 0.2829], ["Al", 0.5, 0.5, 0.2829], ["Ga", 0.75, 0.75, 0.2829], ["As", 0.1246, 0.375, 0.2357], ["As", 0.3754, 0.125, 0.2357], ["As", 0.1246, 0.875, 0.2357], ["As", 0.3754, 0.625, 0.2357], ["As", 0.6246, 0.375, 0.2357], ["As", 0.8754, 0.125, 0.2357], ["As", 0.6246, 0.875, 0.2357], ["As", 0.8754, 0.625, 0.2357], ["Al", 0.0, 0.25, 0.1886], ["Ga", 0.25, 0.0, 0.1886], ["Al", 0.0, 0.75, 0.1886], ["Ga", 0.25, 0.5, 0.1886], ["Al", 0.5, 0.25, 0.1886], ["Ga", 0.75, 0.0, 0.1886], ["Al", 0.5, 0.75, 0.1886], ["Ga", 0.75, 0.5, 0.1886], ["As", 0.1246, 0.125, 0.1414], ["As", 0.3754, 0.375, 0.1414], ["As", 0.1246, 0.625, 0.1414], ["As", 0.3754, 0.875, 0.1414], ["As", 0.6246, 0.125, 0.1414], ["As", 0.8754, 0.375, 0.1414], ["As", 0.6246, 0.625, 0.1414], ["As", 0.8754, 0.875, 0.1414], ["Al", 0.0027, 0.0014, 0.0934], ["Ga", 0.2528, 0.2469, 0.0929], ["Al", 0.0037, 0.5, 0.0928], ["Ga", 0.2495, 0.747, 0.0948], ["Al", 0.5039, 0.0012, 0.0938], ["Ga", 0.7522, 0.2462, 0.0924], ["Al", 0.507, 0.4938, 0.0925], ["Ga", 0.7516, 0.7472, 0.0945], ["As", 0.1244, 0.3683, 0.045], ["As", 0.3873, 0.129, 0.0446], ["As", 0.1234, 0.8703, 0.0468], ["As", 0.3808, 0.6263, 0.0483], ["As", 0.6228, 0.3595, 0.0417], ["As", 0.8915, 0.1353, 0.0446], ["As", 0.6308, 0.8758, 0.0474], ["As", 0.883, 0.6333, 0.0448], ["Al", 0.986, 0.2785, 0.9892], ["Ga", 0.2594, 0.994, 0.0056], ["Al", 0.9815, 0.7815, 0.9945], ["Ga", 0.2699, 0.4823, 0.0049], ["Al", 0.4838, 0.2511, 0.9844], ["Ga", 0.7691, 0.998, 0.0042], ["Al", 0.4745, 0.7813, 0.0044], ["Ga", 0.7734, 0.4795, 0.0068], ["O", 0.904, 0.0418, 0.5344], ["Zr", 0.4114, 0.856, 0.9135], ["O", 0.7152, 0.4793, 0.7366], ["O", 0.2942, 0.9923, 0.8839], ["O", 0.1027, 0.7825, 0.6851], ["O", 0.2592, 0.5115, 0.8584], ["Zr", 0.2908, 0.0012, 0.7573], ["O", 0.6841, 0.9471, 0.7864], ["Zr", 0.6602, 0.478, 0.6705], ["O", 0.0716, 0.1401, 0.5004], ["O", 0.4985, 0.5315, 0.7072], ["Zr", 0.2675, 0.8371, 0.6575], ["O", 0.9228, 0.0714, 0.6762], ["Zr", 0.7218, 0.0096, 0.5521], ["O", 0.3195, 0.1226, 0.6989], ["O", 0.5803, 0.1761, 0.8398], ["O", 0.0444, 0.2222, 0.8436], ["Zr", 0.3486, 0.3702, 0.5571], ["Zr", 0.5364, 0.963, 0.6562], ["Zr", 0.0727, 0.982, 0.5745], ["O", 0.0908, 0.2771, 0.6739], ["Zr", 0.1654, 0.59, 0.5662], ["Zr", 0.9179, 0.2224, 0.5437], ["O", 0.846, 0.8238, 0.6936], ["O", 0.1385, 0.9755, 0.6436], ["O", 0.6039, 0.8103, 0.6858], ["O", 0.3741, 0.8657, 0.4893], ["O", 0.2456, 0.9917, 0.5575], ["O", 0.524, 0.7383, 0.952], ["O", 0.8335, 0.5929, 0.6572], ["O", 0.9563, 0.6858, 0.7489], ["Zr", 0.0102, 0.6215, 0.6866], ["O", 0.1912, 0.0677, 0.9594], ["N", 0.3921, 0.9298, 0.6165], ["O", 0.4981, 0.2604, 0.5539], ["O", 0.1778, 0.5384, 0.692], ["O", 0.3814, 0.8907, 0.7109], ["O", 0.9766, 0.4583, 0.7124], ["O", 0.0513, 0.7369, 0.849], ["Zr", 0.9068, 0.2218, 0.6445], ["Zr", 0.1764, 0.8778, 0.8449], ["Zr", 0.7998, 0.8157, 0.762], ["Zr", 0.1421, 0.3851, 0.7286], ["O", 0.5337, 0.0152, 0.5282], ["O", 0.684, 0.0877, 0.9656], ["O", 0.6444, 0.705, 0.7606], ["O", 0.721, 0.5216, 0.9501], ["Hf", 0.467, 0.2212, 0.6843], ["N", 0.5322, 0.2855, 0.7444], ["O", 0.1209, 0.0494, 0.7301], ["Zr", 0.8963, 0.8668, 0.9051], ["Zr", 0.6174, 0.1461, 0.7726], ["O", 0.4893, 0.7251, 0.5656], ["N", 0.7704, 0.8594, 0.5146], ["Zr", 0.153, 0.3646, 0.8369], ["O", 0.0399, 0.8831, 0.5154], ["N", 0.2267, 0.5253, 0.9469], ["O", 0.4396, 0.7932, 0.7922], ["O", 0.8897, 0.3941, 0.9742], ["Zr", 0.6343, 0.6384, 0.911], ["O", 0.3069, 0.5024, 0.604], ["O", 0.5587, 0.0751, 0.7111], ["O", 0.8839, 0.3603, 0.4967], ["Zr", 0.9791, 0.6062, 0.8091], ["O", 0.0171, 0.2655, 0.7576], ["O", 0.6809, 0.9125, 0.6104], ["Zr", 0.1895, 0.151, 0.6524], ["Zr", 0.7349, 0.7621, 0.643], ["O", 0.2267, 0.7058, 0.5199], ["O", 0.9794, 0.5795, 0.5312], ["O", 0.0469, 0.1489, 0.597], ["O", 0.8834, 0.8946, 0.9734], ["Zr", 0.4721, 0.7218, 0.7314], ["O", 0.2339, 0.7434, 0.6014], ["O", 0.2642, 0.339, 0.7829], ["Zr", 0.3497, 0.421, 0.9136], ["N", 0.7048, 0.4452, 0.5923], ["O", 0.1839, 0.0616, 0.8118], ["O", 0.7765, 0.6725, 0.5755], ["O", 0.797, 0.9989, 0.8855], ["O", 0.949, 0.852, 0.5956], ["O", 0.9334, 0.9493, 0.7662], ["O", 0.477, 0.4873, 0.5301], ["Zr", 0.4168, 0.1293, 0.8687], ["O", 0.9459, 0.3525, 0.591], ["O", 0.2034, 0.4475, 0.5316], ["O", 0.7901, 0.3287, 0.6774], ["Zr", 0.4051, 0.1026, 0.5728], ["Zr", 0.8498, 0.356, 0.7454], ["Hf", 0.3421, 0.5215, 0.6675], ["Zr", 0.8765, 0.5163, 0.5939], ["O", 0.3877, 0.3729, 0.9787], ["O", 0.7712, 0.749, 0.9051], ["O", 0.0986, 0.4878, 0.7871], ["N", 0.5379, 0.1274, 0.624], ["O", 0.2156, 0.8564, 0.7813], ["O", 0.8164, 0.704, 0.8138], ["N", 0.5261, 0.9803, 0.8863], ["Zr", 0.1337, 0.1291, 0.9032], ["Zr", 0.0242, 0.1091, 0.7884], ["O", 0.0322, 0.7349, 0.9419], ["O", 0.3132, 0.2297, 0.6142], ["O", 0.3275, 0.3663, 0.7015], ["O", 0.7835, 0.2023, 0.7691], ["O", 0.7293, 0.1966, 0.5216], ["Zr", 0.6785, 0.1214, 0.9023], ["Zr", 0.3499, 0.8221, 0.5571], ["O", 0.2967, 0.2211, 0.5263], ["O", 0.7713, 0.2768, 0.8966], ["O", 0.61, 0.6267, 0.6351], ["O", 0.5367, 0.7459, 0.8632], ["Zr", 0.1408, 0.6263, 0.9035], ["Hf", 0.5503, 0.8991, 0.8245], ["Zr", 0.6985, 0.5596, 0.799], ["O", 0.4974, 0.2104, 0.9267], ["O", 0.4722, 0.5387, 0.8937], ["Zr", 0.396, 0.6362, 0.8365], ["O", 0.8585, 0.4653, 0.8002], ["O", 0.725, 0.5263, 0.8667], ["O", 0.0389, 0.5877, 0.6169], ["Zr", 0.0022, 0.933, 0.6999], ["O", 0.0118, 0.4984, 0.8755], ["O", 0.3571, 0.5979, 0.7695], ["Zr", 0.9103, 0.7729, 0.5391], ["Zr", 0.4255, 0.4206, 0.7628], ["O", 0.635, 0.6242, 0.4963], ["O", 0.3614, 0.6916, 0.6767], ["O", 0.0277, 0.2326, 0.937], ["Zr", 0.6397, 0.2698, 0.5924], ["O", 0.5297, 0.5042, 0.8091], ["Hf", 0.6062, 0.5953, 0.5653], ["O", 0.4356, 0.0357, 0.8004], ["N", 0.2733, 0.2645, 0.8804], ["N", 0.7944, 0.1608, 0.5973], ["Zr", 0.8398, 0.4266, 0.9059], ["N", 0.2849, 0.7492, 0.8788], ["O", 0.3706, 0.8829, 0.98], ["O", 0.0451, 0.9707, 0.879], ["O", 0.5371, 0.3604, 0.6468]]}, "definitions": "The barrier for holes is the channel's valence edge less the insulator's, and that for electrons is the insulator's conduction edge less the channel's. By our own rule, the glass's valence edge passes over one filled level for every 20 anions, which in oxides usually puts it 0.2 to 0.7 eV under the highest, and with nitrogen can put it further. Its conduction edge passes over up to as many empty levels that are spread over fewer than ten atoms.", "run_times": ["r²SCAN and HSE06 on the channel's crystal in our DFT code (8 atoms): 41 s on 16 vCPUs (AMD EPYC).", "melt, quench and vibrations of the glass with PET-MAD, 6 runs (99 atoms): 1,771 to 2,598 s each on 4 vCPUs (AMD EPYC).", "r²SCAN relaxation of the glass in our DFT code, 6 runs (99 atoms): 144 to 706 s each on 16 vCPUs (AMD EPYC, Intel Xeon).", "levels of the glass in our DFT code, once with HSE06 and twice with dielectric-dependent PBE0, 6 runs (99 atoms): 232 to 446 s each on 16 vCPUs (AMD EPYC, Intel Xeon).", "melt and quench of the insulator on the channel with PET-MAD, 10 runs (227 atoms): 997 to 1,255 s each on 16 vCPUs (AMD EPYC).", "r²SCAN relaxation of the stack in our DFT code, 10 runs (227 atoms): 171 to 513 s each on 16 vCPUs (AMD EPYC, Intel Xeon)."]}